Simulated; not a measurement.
{"formula": "Rb2Ti4H3F21", "space_group": "P-1", "property": "Bader charges", "method": {"name": "r²SCAN, with Bader's analysis of the density", "program": "our DFT code", "known_error": "In our tests on over 100 crystals, our DFT code's and VASP's mean charges of an element differed by 0.01 e in the median, and by about 0.3 e at most, in perchlorates, where our DFT code's match a calculation with all the electrons."}, "notes": ["Sites are numbered by element in the order of the structure's list, and are given only where an element's atoms differ by 0.05 e or more.", "A Bader charge is not an oxidation state: in a salt it's usually smaller, and in an alloy it also counts how the atoms share the space.", "Our own script averages the atoms' charges, and gives any maximum of the density on a bond between two like atoms of a non-metal or metalloid to those atoms.", "The remaining notes are on the crystal's structure and ground state.", "The gap of a halide in r²SCAN is typically 25 to 35% too narrow, by our tests."], "caution": "The crystal's structure or ground state is in some doubt; see the notes after the results.", "values": {"mean_charges_e": {"Rb": 0.94, "Ti": 2.54, "H": 0.75, "F": -0.68}, "charges_of_unlike_sites_e": {"F1": -0.63, "F2": -0.65, "F3": -0.62, "F4": -0.66, "F5": -0.62, "F6": -0.65, "F7": -0.77, "F8": -0.72, "F9": -0.63, "F10": -0.62, "F11": -0.73, "F12": -0.73, "F13": -0.78, "F14": -0.65, "F15": -0.73, "F16": -0.62, "F17": -0.78, "F18": -0.66, "F19": -0.64, "F20": -0.72, "F21": -0.72}, "mean_basin_volumes_Å3": {"Rb": 25.8, "Ti": 6.6, "H": 1.1, "F": 16.1}}, "structure": {"cell": {"a": 10.182, "b": 10.404, "c": 10.501, "alpha": 89.9, "beta": 66.77, "gamma": 63.43}, "sites": [["Rb", "2i", 0.085, 0.1617, 0.358], ["Rb", "2i", 0.3248, 0.0817, 0.8944], ["Ti", "2i", 0.2006, 0.4015, 0.6067], ["Ti", "2i", 0.2163, 0.692, 0.8356], ["Ti", "2i", 0.3203, 0.5767, 0.2779], ["Ti", "2i", 0.3385, 0.8626, 0.5092], ["H", "2i", 0.1422, 0.4734, 1.0252], ["H", "2i", 0.3474, 0.8146, 0.1142], ["H", "2i", 0.3474, 0.2674, 0.1606], ["F", "2i", -0.0026, 0.5337, 0.6424], ["F", "2i", 0.0075, 0.8218, 0.8767], ["F", "2i", 0.1067, 0.6907, 0.3386], ["F", "2i", 0.1224, 0.979, 0.5651], ["F", "2i", 0.1643, 0.3073, 0.7462], ["F", "2i", 0.1695, 0.6145, 0.9903], ["F", "2i", 0.1411, 0.384, 0.0376], ["F", "2i", 0.2003, 0.5469, 0.7303], ["F", "2i", 0.2385, 0.2704, 0.4702], ["F", "2i", 0.2625, 0.8177, 0.8982], ["F", "2i", 0.2769, 0.507, 0.4545], ["F", "2i", 0.2822, 0.7444, 0.6475], ["F", "2i", 0.33, 0.9126, 0.1205], ["F", "2i", 0.3415, 0.4174, 0.1849], ["F", "2i", 0.3238, 0.7292, 0.3835], ["F", "2i", 0.3593, 0.9592, 0.6325], ["F", "2i", 0.3609, 0.1712, 0.1452], ["F", "2i", 0.3805, 0.6528, 0.1224], ["F", "2i", 0.4003, 0.9436, 0.3621], ["F", "2i", 0.4387, 0.297, 0.558], ["F", "2i", 0.4474, 0.5395, 0.7594]], "relaxed_in": "r²SCAN", "starting_structure": "a calculated one from the Materials Project"}, "ground_state": {"method": "r²SCAN", "program": "our DFT code", "energy_above_hull_meV_per_atom": 0, "magnetic_order": "none"}, "notes_on_the_results": {"notes": ["The basins leave out 6% of the cell, where the density is under 0.001 electrons per bohr³.", "The remaining notes are on the crystal's structure and ground state.", "The crystal's relaxation moved far from the starting structure."]}, "run_times": {"this_property": ["Our DFT code, r²SCAN single point with Bader charges (60 atoms, 48 k-points): 62 s on 16 vCPUs (AMD EPYC)."]}}